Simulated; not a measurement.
{"fragment": "AlH(CH3)2", "formula": "AlC2H7", "covered_by": "PF3*, 3 in the cell, or 3.0 a nm²", "face": "RhAl(110)", "about": "Part of a network of reactions for the thermal atomic layer deposition of RhAl on itself. The slab was cut from the crystal at rev-vdW-DF2's lattice (a = 2.990 Å), and is 6.4 Å thick, with its lowest 50% of atoms held and Al and Rh outermost. In rev-vdW-DF2 it had the lowest surface energy of 8 endings of 5 low-index faces that aren't polar, each in its smallest cell, at chemical potentials midway between those of the film's equilibria with its two neighbouring solids. In rev-vdW-DF2's tests of this slab with Cl, CO and an adatom, a finer k-mesh than the energies' moved an energy of adsorption by up to 0.04 eV (2.3%), a wider cell (where the site was the same) by 0.009 eV (0.5%), and more held layers by 0.06 eV (3.7%), where the percentages are of those energies' mean size.", "method": "Plane-wave PAW DFT in our DFT code. rev-vdW-DF2 made the structures and vibrations, from starts that learned potentials proposed, and r²SCAN+rVV10, optB88-vdW and RPBE are single points on those structures. optB88-vdW is close kin to rev-vdW-DF2, so their agreement shows little. RPBE has no dispersion, so it binds large fragments too weakly, to the slab and to each other. A star marks what is adsorbed. Energies are electronic, with no zero-point energy unless they say so. PET-MAD ran with D3 dispersion. The slab is Al32Rh32, with its lowest 32 atoms held, in a cell of 1.01 nm² by 27.5 Å, with a dipole correction. Its k-mesh is 2×2 shifted for structures and 3×3 for energies, which are extrapolated from a Gaussian smearing of 0.2 eV. Each energy had a search for lower electronic states. rev-vdW-DF2's also tested for a magnet, and the other methods have spin only where it found one. In a bond or a structure the slab's atoms are marked (s) and the layer's (l), and z is from the slab's highest atom under the layer alone. Atoms count as bonded within 1.22 times the sum of their covalent radii plus 0.1 Å, and hollows of different stacking aren't told apart. Wavenumbers are with the slab held still, so by the reduced mass the stretch of a bond to one of its atoms is too low, by up to about half where that atom is much the lighter. The layer is held still too, so the stretch of a heavy atom's bond to one of its light atoms can be several times too low. The layer's copies are spectators, and whatever the equation names is added to them. Every structure has that same count, which stay whole on the slab but are arranged anew, and its energy is taken against the layer alone, as its own search arranged it, which needn't be the lowest way. What is added can squeeze the spectators into the rest of a small cell, which can cost more than on a wide face at this coverage. Only a metal atom that is added, bare or in a complex, may bond to spectators, and not if one of its ligands is their like. Any other bond to one counts as another species, and so as another step. Whether such a layer would form, or last at a process's temperature, isn't tested here.", "the_layer_alone_in_rev-vdW-DF2": {"copies_by_their_bonds": {"P to 1 Rh": 3}}, "known_errors": ["Against 9 binding energies of H, O and small molecules on Ru, Rh and Ir, derived from measurements, the mean absolute error was 0.33 eV (29% of the mean size) in rev-vdW-DF2, 0.49 (43%) in r²SCAN+rVV10, 0.33 (29%) in optB88-vdW and 0.29 (25%) in RPBE. In rev-vdW-DF2, all of them were too strong. RPBE's error is mostly that of NH₃ and two alkanes, which it binds too weakly or not at all. In rev-vdW-DF2, 7 differences between them of over 0.2 eV (0.61 on average) were 25% off, and 100% had the right sign. So rev-vdW-DF2 missed our pass mark (0.2 eV and 25%, with differences under 50% off and 85% right in sign). Trends between faces are barely tested. No measured case had a halogen, a precursor or a large ligand, or was on Mo or a compound.", "In all 26 whole reactions that were checked against tabulated enthalpies (of metal halides, carbonyls and RuO₄), all four methods put the way from the gaseous precursor to the film too far uphill, by a mean 1.6 to 1.9 eV a molecule (47% to 57% of the mean size). Their spread doesn't show this error, and how it's shared among the steps is unknown.", "That check is of clean faces. Among spectators only two values were checked, water's binding among O on Ru and CO's barrier to burning among O on Rh (with 0.44 of a layer, against the measured 0.5), and the mean absolute error was 0.18 eV (20% of the mean size) in rev-vdW-DF2, 0.33 (37%) in r²SCAN+rVV10, 0.18 (21%) in optB88-vdW and 0.27 (30%) in RPBE. These are too few for a pass.", "A lower arrangement may exist. A fragment that is no step's reactant has seldom had such a start.", "Of 161 random states and tops on covered faces, a search twice as long from another seed found one lower by over 0.1 eV for 29 (18%), by 1.12 eV at most, and only a higher one for 25. It found one for 1 of the 2 that had none.", "In 14 random cases with no spin in the narrower cells, VASP's r²SCAN+rVV10 gave the saddles' heights over their two ends within 0.008 eV of this program's on average (1.0% of their mean size), and 0.04 eV at worst."], "search": "The learned potential PET-MAD relaxed 56 starts, and then 32 changes to the lowest. The starts brought the free molecule down onto the layer or into a hole in it, or took its poses from the clean face, so a lower form may lie behind a barrier. One more had DFT's state on the clean face, held while the spectators settled. Some were set aside, as it broke up (3 starts). Another learned potential relaxed the lowest again. DFT relaxed 6 of the proposed structures.", "reaction": "AlH(CH3)2(g) → AlH(CH3)2*", "its_energy_eV": {"covered": {"rev-vdW-DF2": -2.18, "r²SCAN+rVV10": -2.52, "optB88-vdW": -2.17, "RPBE": -1.08, "range": "1.44 eV, 72% of their mean size (0.35 eV without RPBE)", "signs": "agree"}, "clean": {"rev-vdW-DF2": -2.43, "r²SCAN+rVV10": -2.72, "optB88-vdW": -2.36, "RPBE": -1.69}}, "rise_from_the_clean_face_eV": {"rev-vdW-DF2": 0.25, "r²SCAN+rVV10": 0.19, "optB88-vdW": 0.2, "RPBE": 0.61, "range": "0.42 eV, 134% of their mean size (0.06 eV without RPBE)", "signs": "agree"}, "entrance": "PET-MAD pressed the molecule through the layer onto the slab and lifted it off in several ways, and DFT relaxed only the highest point of the lowest one or two, with the height of its centre held and springs that keep its bonds from stretching far, which can raise it. A point whose layer then moved by over 0.8 Å is passed over, so the easiest way in may be lower. It lay 5.4 Å from the slab, and at -0.18 eV against the free molecule in rev-vdW-DF2. So no clear barrier over the gas was seen, but the potential may hide one further in. The layer moved by up to 0.5 Å in that relaxation, so a point further in may lie higher.", "in_rev-vdW-DF2": {"bonded": "Al to 2 Al and 2 Rh; H to 1 Rh", "bonded_on_the_clean_face": "Al to 2 Al and 2 Rh; H to 1 Rh", "bonds_to_the_slab_Å": {"Al1–Rh(s)": [2.55, 2.87], "Al1–Al(s)": [3.06, 3.06], "H10–Rh(s)": [1.65]}, "own_bonds_Å": {"Al1–C2": 1.98, "Al1–C6": 1.98, "Al1–H10": 2.01}, "bader_charge_e": 0.36, "bader_charges_e": {"Al1": 2.12, "C2": -0.71, "C6": -0.7}, "work_function_eV": {"the_layer_alone": 5.28, "with_it": 5.25}, "wavenumbers_cm-1": "83 100 130 136 142 172 223 224 238 243 549 570 586 625 646 695 768 1166 1174 1384 1393 1398 1411 1706 2922 2923 2992 2994 3016 3018", "to_the_nearest_spectators_Å": ["H3–P(l) 3.03", "H9–P(l) 3.03", "H10–P(l) 3.20"], "structure_Å": "Al1 0.00 0.00 2.10; C2 1.40 -0.82 3.23; H3 2.28 -1.26 2.74; H4 0.96 -1.57 3.90; H5 1.79 0.00 3.86; C6 -1.24 1.05 3.24; H7 -1.80 0.38 3.91; H8 -0.59 1.68 3.87; H9 -1.95 1.73 2.75; H10 -1.12 -1.58 1.57; Al(s) 1.54 -1.52 -0.07; Al(s) -1.94 0.95 -0.07; Rh(s) 0.62 0.88 -0.20; Rh(s) -1.08 -1.52 -0.08; P(l) 2.50 -4.23 2.15; P(l) -4.82 0.95 2.15; P(l) -2.93 -4.14 2.19"}, "notes_on_the_results": {"doubts": ["AlH(CH3)2* on the clean face is 0.44 eV higher in rev-vdW-DF2 in the lowest pose found with no bond past the usual limit."]}, "run_times": ["a search for a fragment's layers with the learned potential PET-MAD (96 atoms): 1,509 s on 16 vCPUs (AMD EPYC).", "anneals by molecular dynamics, and relaxations with a learned potential, and not DFT (76 atoms): 101 s on one shared H100.", "relaxations with a learned potential, and not DFT, 2 runs (76 to 86 atoms): 1 to 2 s each on one shared H100.", "rev-vdW-DF2 relaxation of a slab in our DFT code, 11 runs (76 to 86 atoms): 58 to 275 s each on 16 vCPUs (AMD EPYC, Intel Xeon).", "rev-vdW-DF2 single point on a slab in our DFT code, with a search for lower electronic states, 5 runs (76 to 86 atoms): 109 to 698 s each on 16 vCPUs (AMD EPYC, Intel Xeon).", "a search for a fragment's poses with the learned potential PET-MAD (74 atoms): 1,242 s on 16 vCPUs (Intel Xeon).", "a search for a fragment's poses among spectators with the learned potential PET-MAD (86 atoms): 658 s on 16 vCPUs (Intel Xeon).", "a search for spectators' places around a held fragment with the learned potential PET-MAD (86 atoms): 219 s on 16 vCPUs (Intel Xeon).", "r²SCAN+rVV10 single point on a slab in our DFT code, with a search for lower electronic states, 3 runs (76 to 86 atoms): 97 to 190 s each on 16 vCPUs (AMD EPYC, Intel Xeon).", "optB88-vdW single point on a slab in our DFT code, with a search for lower electronic states, 3 runs (76 to 86 atoms): 34 to 120 s each on 16 vCPUs (AMD EPYC, Intel Xeon).", "RPBE single point on a slab in our DFT code, with a search for lower electronic states, 3 runs (76 to 86 atoms): 28 to 58 s each on 16 vCPUs (AMD EPYC, Intel Xeon).", "rev-vdW-DF2 force constants of an adsorbate by finite differences in our DFT code, 2 runs (86 atoms): 513 to 836 s each on 16 vCPUs (Intel Xeon).", "rev-vdW-DF2 relaxation with a molecule's height held in our DFT code, with the learned potential PET-MAD choosing the steps, 2 runs (86 atoms): 107 to 217 s each on 16 vCPUs (AMD EPYC, Intel Xeon)."]}